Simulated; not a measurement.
{"material": "amorphous Hf₅₄Ta₂₅La₂₁ oxide", "nominal_atomic_percent": {"Hf": 17.88, "La": 6.95, "O": 66.89, "Ta": 8.28}, "how_its_cells_were_made": "The learned potential PET-MAD-S 1.6 cooled 6 melts of about 101 atoms (starting temperature 4100 to 4400 K) at 89 to 98 K/ps, with its pressure corrected to DFT's, to 45% of their starting temperature, and then to 300 K in a few ps. VASP, in r²SCAN+rVV10 without spin, then relaxed each glass's atoms and volume at 0 K. Springs kept the hot anions from pairing. So fast a quench leaves more disorder than a real glass has, and the composition may really crystallise or unmix.", "cell": "Number 2 of 6. One cell's values scatter about the glass's.", "atoms_in_the_cell": {"Hf": 18, "La": 8, "O": 68, "Ta": 8}, "structure": {"method": "A learned potential's quench, last relaxed in r²SCAN+rVV10 by our DFT code.", "cubic_cell_side_angstrom": 10.999, "positions_angstrom": {"Hf": [[2.01, 10.97, 6.58], [7.13, 0.04, 2.92], [8.37, 7.73, 2.01], [2.36, 10.36, 9.81], [4.81, 8.62, 0.34], [7.88, 0.73, 7.76], [4.33, 0.76, 1.41], [7.84, 9.8, 10.5], [10.83, 0.96, 9.84], [0.96, 6.22, 6.71], [9.75, 3.37, 7.37], [0.47, 8.94, 1.21], [0.3, 8.88, 4.4], [10.81, 5.8, 2.41], [9.29, 6.17, 9.91], [5.11, 10.48, 8.33], [1.43, 0.82, 2.25], [3.92, 9.37, 3.54]], "La": [[3.51, 6.15, 3.32], [6.79, 3.1, 9.97], [1.16, 3.66, 4.68], [6.75, 3.9, 3.06], [3.85, 7.68, 6.65], [4.71, 1.41, 5.26], [10.18, 8.97, 7.76], [2.53, 2.97, 8.25]], "O": [[2.48, 5.78, 5.5], [8.13, 4.93, 6.21], [7.23, 7.35, 5.53], [4.61, 7.84, 4.53], [4.32, 3.8, 9.71], [3.29, 10.03, 5.46], [5.42, 5.14, 4.73], [10.24, 3.85, 2.0], [6.87, 8.16, 0.7], [5.82, 6.07, 7.58], [5.72, 9.05, 6.88], [2.7, 8.28, 10.54], [0.45, 9.95, 10.48], [5.77, 10.32, 4.49], [7.6, 9.0, 3.35], [7.26, 5.54, 9.97], [9.59, 1.22, 6.75], [2.76, 2.33, 1.5], [10.38, 7.85, 2.77], [2.25, 1.86, 5.95], [9.34, 6.15, 0.89], [4.05, 7.89, 1.95], [4.72, 4.67, 1.72], [9.59, 4.54, 8.99], [3.27, 0.47, 3.24], [8.12, 9.82, 7.02], [0.1, 2.36, 8.46], [1.57, 4.95, 2.79], [4.34, 10.58, 10.52], [8.28, 7.79, 9.17], [10.78, 5.94, 4.62], [9.15, 2.1, 10.42], [0.18, 10.71, 5.41], [6.09, 0.61, 6.93], [8.71, 1.62, 3.01], [0.97, 6.93, 1.0], [3.53, 0.78, 7.9], [7.71, 3.38, 1.09], [6.66, 2.91, 5.16], [6.73, 0.43, 9.42], [4.83, 6.86, 10.2], [1.92, 1.33, 10.03], [9.41, 8.92, 0.66], [9.2, 10.71, 9.21], [3.34, 9.35, 8.25], [4.68, 3.43, 6.91], [2.34, 10.37, 1.11], [0.2, 10.23, 2.77], [9.86, 3.05, 5.2], [9.47, 8.4, 5.28], [0.12, 7.08, 9.51], [0.39, 1.66, 3.73], [10.96, 1.32, 0.92], [2.28, 6.28, 8.3], [8.25, 10.99, 4.75], [5.3, 10.08, 1.95], [0.62, 4.26, 6.89], [2.03, 8.4, 3.49], [9.96, 6.59, 7.04], [7.73, 0.07, 1.02], [0.89, 10.65, 8.22], [1.12, 8.27, 6.28], [6.08, 8.98, 9.51], [2.24, 4.89, 10.83], [8.45, 6.07, 3.39], [7.75, 2.78, 7.84], [5.09, 2.27, 0.43], [5.74, 1.55, 2.89]], "Ta": [[6.13, 4.39, 6.25], [9.83, 1.16, 4.82], [6.37, 6.96, 9.15], [9.34, 2.39, 1.32], [3.7, 3.71, 0.49], [8.94, 6.45, 5.34], [1.85, 6.65, 10.17], [7.14, 9.24, 5.47]]}}, "density": {"method": "The volume that VASP's r²SCAN+rVV10 gave after the learned potential's quench.", "known_error": "It was 4% from the measured density (root mean square) in 45 oxide glasses and dense films.", "g_per_cm3": 8.56}, "thermal_conductivity": {"method": "Calculated by the harmonic theory of Allen and Feldman, in r²SCAN+rVV10 without spin, by our plane-wave PAW DFT code. That relaxed the cell's atoms again at its volume, to 0.003 eV/Å, and found its force constants by perturbation theory, at 500 eV and Γ. They were interpolated to 4×4×4 wavevectors, with the long-ranged forces of the Born charges. A mode's diffusivity sums its couplings to the others by the heat flux, and we gave that sum's delta function a Gaussian's standard deviation of 1 meV, which is four spacings of the lower half of the modes. The modes have Bose–Einstein statistics, and the structure is frozen at every temperature. Anharmonicity, the long free paths of sound waves, any electrons' heat and a film's interfaces are left out.", "known_error": "It usually reads low, and it failed its check on films. For about 55 bulk oxide glasses at room temperature, it gave a median 0.8 of the measured value, and 0.65 to 1.1 for eight in ten. About a quarter of those were measured as diffusivities, which we multiplied by our own heat capacities. For 19 oxide and nitride films the median was 0.8 too, but that range was 0.5 to 1.6, and it predicted the changes between one laboratory's films no better than assuming none. In–Zn and In–Ga–Zn oxides read 0.45 to 0.75, and no oxide of Hf or Zr could be checked. Other temperatures are nearly unchecked, and the cold values can be much lower still, as Si₃N₄'s was at 100 K.", "cautions": ["Some of these results are doubtful; see the notes after them."], "at_300_k_w_per_m_k": 0.8, "along_x_y_and_z_at_300_k_w_per_m_k": [0.776, 0.759, 0.865], "by_temperature_w_per_m_k": {"100 K": 0.413, "150 K": 0.557, "200 K": 0.665, "250 K": 0.744, "300 K": 0.8, "400 K": 0.871, "500 K": 0.91, "600 K": 0.933}, "notes_on_the_results": {"cautions": ["In this cell, some interpolated modes away from Γ are imaginary, and are left out."]}}, "dielectric_response": {"method": "Perturbation theory in r²SCAN+rVV10 by our DFT code, on a shifted 2×2×2 mesh, with the ions' part from the harmonic modes at Γ. One soft mode can dominate that part in a cell.", "known_error": "These weren't themselves checked against measurements. In 356 oxide cells both constants were a median 2% above those of a method in VASP, whose static constant erred by about 25% against measured oxides. That one was 1.6 to 1.8 times too high for five of nine films with much La or Zr, and only 0.4 to 0.6 of the four highest measured constants, those of Nb₂O₅, SrTa₂O₆, LaLuO₃ and a bismuth borate.", "electronic_dielectric_constant": 4.44, "static_dielectric_constant": 27.4, "mean_born_charges_e": {"Hf": 4.98, "La": 4.33, "O": -2.51, "Ta": 5.8}}, "run_times": ["r²SCAN+rVV10 relaxation, perturbation theory with a field and Allen–Feldman sums in our DFT code (102 atoms): 900 s on 16 vCPUs (AMD EPYC)."]}